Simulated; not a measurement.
{"formula": "Rh2CuSn", "space_group": "Fm-3m", "property": "surface energy and work function", "of": {"face": "(1 0 0)", "termination": "half a plane of Rh, with CuSn at 1.54 Å beneath it as cut"}, "method": {"name": "r²SCAN on a slab", "program": "dft", "known_error": "In our r²SCAN tests, work functions were 0.2 eV too low on average and up to 0.7 (37 faces of 16 crystals), and five elements' mean surface energies within 21% of measurement; compounds' are untested."}, "notes": ["The surface stress is rough: in our test on one face of a metal, it went from 0.8 to 1.9 N/m with the mesh and the thickness.", "The cut leaves half of one plane on each side, and a face that ends in a whole plane can have very different values.", "The cut breaks 21.1 Rh–Cu (2.66 Å), 21.1 Rh–Rh (3.08 Å), 21.1 Rh–Sn (2.66 Å) and 10.6 Cu–Sn (3.08 Å) bonds per nm², for the two new faces together.", "The slab is bare and stoichiometric. A learned potential (PET-OMat) chose its cut and starting positions, from which r²SCAN relaxed it. A reconstruction may have been missed, and no other thickness was tried.", "The values leave out spin–orbit coupling."], "values": {"surface_energy_J_per_m2": 2.19, "work_function_eV": 4.08, "tensile_surface_stress_averaged_over_directions_N_per_m": 2.0, "outer_atoms_move_out_from_slab_middle_A": {"Rh": -0.28}}, "structure": {"cell": {"a": 6.154}, "sites": [["Rh", "8c", 0.25, 0.25, 0.25], ["Cu", "4a", 0, 0, 0], ["Sn", "4b", 0.5, 0.5, 0.5]], "relaxed_in": "r²SCAN", "starting_structure": "a measured one from the Crystallography Open Database", "slab": {"atoms": 40, "thickness_A": 15.4, "surface_cell": {"a": 6.15, "b": 6.15, "gamma": 90.0}}}, "ground_state": {"method": "r²SCAN", "program": "dft", "energy_above_hull_meV_per_atom": 0, "magnetic_order": "none"}, "notes_on_the_results": {"notes": ["Another cut of this face gives 2.26 J/m², as the mean of its two sides.", "Another cut of this face gives 2.21 J/m²."]}, "run_times": {"this_property": ["The learned potential PET-OMat, first guess at the structure, which DFT may not use (4 atoms): 8 s on 4 vCPUs (AMD EPYC).", "The learned potential PET-OMat, screening and relaxations of candidate slabs, 3 runs (at most 112 atoms): from 17 s (1 face) to 59 s (8 faces) on 16 vCPUs (Intel Xeon), summing to 1.9 min.", "r²SCAN relaxation in a fixed cell, 6 runs (cell with vacuum): from 17 s (16 atoms, 81 k-points, 5 steps) to 67 s (40 atoms, 36 k-points, 5 steps) on 16 vCPUs, summing to 3.7 min.", "r²SCAN single point, 6 runs: from 24 s (20 atoms, 169 k-points, cell with vacuum) to 62 s (40 atoms, 81 k-points, cell with vacuum) on 16 vCPUs (AMD EPYC), summing to 4.7 min.", "r²SCAN single point, 5 runs: from 27 s (4 atoms, 3,718 k-points) to 50 s (8 atoms, 1,782 k-points) on 4 vCPUs (AMD EPYC), summing to 3.1 min.", "Together these used 3.0 vCPU-hours.", "These runs were for 6 cuts of its faces together."]}}